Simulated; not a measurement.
{"formula": "TbMnInBr6", "space_group": "P-31c", "property": "magnetic ground state among collinear orders", "method": {"name": "r²SCAN+U+rVV10 (U = 1.7 eV on Mn)", "program": "our DFT code", "known_error": "On oxides and halides with a U in our tests, it told rightly whether a magnet has a net moment or is an antiferromagnet in 158 of 184, missed measured ordered moments by 0.3 μB on average, and gave an order to 10 of 11 that really have none. Its competing phases and elements may have used any of our builds. Put on one zero, their energies agreed within 0.13 meV per atom in nine of ten, but about one magnetic run in fifty ended in another state."}, "notes": ["The moments are spins alone, and a site's is that within a sphere whose radius is about 0.4 of its atom's shortest bond.", "Tb is calculated as trivalent, with its 4f electrons held in the core, so their moment and levels are left out. Its PAW file is pslibrary's, regenerated with an added f projector that was set by agreement with VASP.", "In our tests on five chlorides and bromides, the gap in r²SCAN with a U was up to 1.5 eV too narrow."], "caution": "Some of these results are doubtful; see the notes after them.", "structure": {"cell": {"a": 7.102, "c": 13.815}, "sites": [["Tb", "2c", "1/3", "2/3", 0.25], ["Mn", "2d", "2/3", "1/3", 0.25], ["In", "2b", 0, 0, 0], ["Br", "12i", 0.0112, 0.3774, 0.6346]], "relaxed_in": "r²SCAN+U+rVV10 (U = 1.7 eV on Mn)", "starting_structure": "a calculated one from the Alexandria database"}, "values": {"magnetic_order_without_4f_moments": "antiferromagnetic", "kind_of_order_is_decided_in_this_method": false, "net_moment_without_4f_moments_μB_per_formula_unit": 0.0, "site_moments_without_4f_moments_μB": {"Mn": [4.56, -4.56]}, "list_of_orders": [{"order": "the ground state's order (spins opposed in none of the Mn–Mn pairs at 7.10 Å and all at 8.03 Å)", "energy_meV_per_magnetic_atom": -0.5}, {"order": "spins opposed in 2/3 of the Mn–Mn pairs at 7.10 Å and 1/3 at 8.03 Å", "energy_meV_per_magnetic_atom": -0.5}, {"order": "spins opposed in 2/3 of the Mn–Mn pairs at 7.10 Å and half at 8.03 Å", "energy_meV_per_magnetic_atom": -0.3}, {"order": "spins opposed in none of the Mn–Mn pairs at 7.10 Å and half at 8.03 Å", "energy_meV_per_magnetic_atom": -0.2}, {"order": "parallel spins", "energy_meV_per_magnetic_atom": 0}]}, "ground_state": {"method": "r²SCAN+U+rVV10", "program": "our DFT code", "energy_above_hull_meV_per_atom": 34}, "notes_on_the_results": {"notes": ["By their coarse meshes of k-points, the list's energies can be several meV off.", "The magnetic order is undecided, since the lowest states are too close to rank with confidence. One of them has a net moment of 5.0 μB per formula unit, and the values are for another. Spins are parallel out to 7.10 Å, and opposed in all of the Mn–Mn pairs at 8.03 Å and in all at 10.72 Å. The spins form alternating (001) layers, 6.9 Å apart. With its spins parallel, the net moment is 5.00 μB per formula unit, which counts the spin outside the spheres too. The spins lie 7.1 Å or more apart and hardly couple, so they would be paramagnetic at all but the lowest temperatures.", "This is the lowest state found from six collinear starts. The list's distances and energies, per Mn, are from rougher runs with fewer k-points, on the structure relaxed from parallel spins. With the full k-points, and relaxed only where that promised a gain, this state lies 0.5 meV per Mn below parallel spins. Relaxing this order promised next to no gain, so its structure is the one to which the parallel start relaxed. The gap depends on the order: in r²SCAN+U+rVV10 and on the same k-points, another state, with a net moment of 5.0 μB per formula unit, has a gap that is 0.14 eV narrower. The list leaves out further states, from −0.1 up."]}}